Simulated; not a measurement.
{"formula": "Sr2CdGe2OS6", "space_group": "P-42_1m", "property": "the band gap as a Kohn–Sham gap plus an explicit derivative discontinuity", "method": {"name": "the GLLB-SC potential, starting from the crystal as relaxed in r²SCAN", "program": "GPAW 26.7.0", "run_in": "GLLB-SC", "in_general": "Kuisma and colleagues' potential (2010) models exact exchange, and jumps when an electron is added. It runs self-consistently on the ground state's structure, in any antiferromagnetic order, without spin–orbit coupling. Against measured gaps (Tran and Blaha's list, 2017), at measured cells, ours err by 0.35 eV without bias for 29 common s–p semiconductors. They average 0.8 eV too high for 19 wide-gap insulators, and 0.9 too low for four copper(I) compounds. GPAW gives the levels and the discontinuity, and our own scripts find the band edges. Any check in JDFTx uses pseudopotentials from an atomic solver of our own, since it can't read GPAW's files."}, "structure": {"cell": {"a": 9.665, "c": 6.24}, "sites": [["Sr", "4e", 0.1558, 0.6558, 0.4875], ["Cd", "2a", 0, 0, 0], ["Ge", "4e", 0.3762, 0.8762, 0.0951], ["O", "2c", 0, 0.5, 0.788], ["S", "4e", 0.3664, 0.8664, 0.7507], ["S", "8f", 0.0623, 0.1848, 0.7345]], "relaxed_in": "r²SCAN", "starting_structure": "a measured one from the Crystallography Open Database"}, "values": {"band_gap_in_GLLB-SC_in_eV": 4.22, "excess_of_the_least_direct_gap_over_the_band_gap_in_GLLB-SC_in_eV": 0.03}, "notes_on_the_results": {"notes": ["Band gap in GLLB-SC, by GPAW, on the structure that r²SCAN gave: 4.22 eV, indirect, from Z to Γ. The least direct gap is 4.25 eV, at Γ.", "The Kohn–Sham levels lie 3.01 eV apart, and the derivative discontinuity raises the empty ones by 1.21 eV.", "Band gap in r²SCAN itself, by our DFT code in the ground state: 2.90 eV, indirect, from Z to Γ."]}, "run_times": {"this_calculation": ["GPAW, GLLB-SC ground state and band-edge search (24 atoms, 16 k-points): 16 min on 16 vCPUs (AMD EPYC)."]}}